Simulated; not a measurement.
{"formula": "ZnSn(SO4)2", "space_group": "R-3", "property": "elastic stiffness", "method": {"name": "r²SCAN, from the stresses under strains of about 1% with the atoms relaxed, at 0 K", "program": "dft", "known_error": "In our tests of r²SCAN on semiconductors and insulators without moments, the bulk modulus was typically 6% from the measured one (167 crystals), and the shear modulus 4%, mostly too high (57)."}, "notes": ["The constants are the independent ones, in Voigt's notation, with x along a and y in the plane of a and b.", "The first three moduli are a polycrystal's, as Hill's means of Reuss's and Voigt's bounds, and they give the sound speeds and the Debye temperature. The hydrostatic bulk modulus is a single crystal's, in the limit of zero pressure. The minimum conductivity is Cahill's estimate of what vibrations alone would carry in the same solid fully disordered, at high temperature, and isn't the crystal's.", "An elastically stable crystal can still have unstable vibrations.", "The values leave out spin–orbit coupling.", "The remaining notes are on the crystal's structure and ground state.", "The gap in r²SCAN is typically 20 to 30% too narrow, by our tests."], "structure": {"cell": {"a": 4.791, "c": 21.329}, "sites": [["Zn", "3a", 0, 0, 0], ["Sn", "3b", 0, 0, 0.5], ["S", "6c", 0, 0, 0.2534], ["O", "6c", 0, 0, 0.1835], ["O", "18f", 0.0079, 0.298, 0.7255]], "relaxed_in": "r²SCAN", "starting_structure": "a calculated one from the Alexandria database"}, "values": {"bulk_modulus_GPa": 70.9, "shear_modulus_GPa": 33.3, "young_modulus_GPa": 86.4, "poisson_ratio": 0.3, "elastically_stable": true, "elastic_constants_GPa": {"C11": 133, "C12": 57.2, "C13": 47.9, "C33": 85.1, "C44": 32.9, "C14": 4.2, "C15": 0.9}, "density_g_per_cm3": 4.42, "hydrostatic_bulk_modulus_GPa": 68.7, "bulk_modulus_bounds_GPa": [68.7, 73.0], "shear_modulus_bounds_GPa": [32.7, 33.9], "universal_anisotropy_index": 0.25, "bulk_over_shear_modulus": 2.13, "young_moduli_along_x_y_z_GPa": [96.5, 96.5, 61.0], "linear_compressibilities_along_x_y_z_per_TPa": [3.21, 3.21, 8.14], "longitudinal_sound_speed_km_per_s": 5.11, "transverse_sound_speed_km_per_s": 2.75, "mean_sound_speed_km_per_s": 3.07, "debye_temperature_K": 401, "minimum_lattice_thermal_conductivity_W_per_m_K": 1.1}, "ground_state": {"method": "r²SCAN", "program": "dft", "energy_above_hull_meV_per_atom": 65, "magnetic_order": "none"}, "run_times": {"this_property": ["r²SCAN relaxation in a fixed cell for the elastic constants, 5 runs (12 atoms, 196 k-points): from 6 s (1 step) to 17 s (5 steps) on 16 vCPUs (AMD EPYC), summing to 71 s."]}}